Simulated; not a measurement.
{"formula": "BaSr2Pt", "space_group": "Cmcm", "property": "relaxed structure and formation energy", "method": {"name": "r²SCAN+rVV10", "program": "our DFT code", "known_error": "On layered crystals in our tests, it missed measured formation enthalpies by 0.08 eV per atom and volumes by 1.9% on average. Its competing phases and elements may have used any of our builds. Put on one zero, their energies agreed within 0.13 meV per atom in nine of ten, but about one magnetic run in fifty ended in another state."}, "notes": ["A learned potential took the relaxation's first steps, and DFT finished it. No distortion of lower symmetry was looked for, except any that an order of spins or orbitals brings, so the crystal may be unstable against one.", "The values with spin–orbit coupling rest on a further run, with no atom moved. All the others leave it out. In our tests on six compounds, our DFT code and VASP differed by 0.01 eV per atom on average in the coupling's effect on the formation energy.", "The hull is built from a list of measured and predicted phases of these elements, in the same method. Most of those were relaxed by a learned potential and then loosely by DFT, which in a few left the potential's cell as it was.", "In our tests the cohesive energies of 22 transition metals missed by 0.4 eV per atom on average, and a compound carries its elements' errors in proportion.", "The states at the Fermi level are averaged over about 0.1 eV.", "The formation energy is relative to bcc Ba, fcc Sr (ferromagnetic in r²SCAN+rVV10, unlike the real metal; the moments lower that metal by about 8 meV per Sr atom) and fcc Pt."], "caution": "Some of these results are doubtful; see the notes after them.", "structure": {"cell": {"a": 4.315, "b": 14.434, "c": 10.138}, "sites": [["Ba", "4c", 0, 0.0844, 0.25], ["Sr", "8f", 0, 0.3452, 0.0721], ["Pt", "4c", 0, 0.7404, 0.25]], "relaxed_in": "r²SCAN+rVV10", "before_relaxation": {"source": "a calculated one from the Alexandria database", "space_group": "Cmcm", "cell": {"a": 4.396, "b": 14.375, "c": 10.204}, "sites": [["Ba", "4c", 0, 0.0805, 0.25], ["Sr", "8f", 0, 0.3448, 0.0706], ["Pt", "4c", 0, 0.7421, 0.25]]}}, "values": {"formation_energy_eV_per_atom": -0.5, "energy_above_hull_meV_per_atom": 35, "cohesive_energy_eV_per_atom": 3.56, "band_gap_eV": 0.0, "states_at_fermi_level_per_eV_per_atom": 0.52, "unenhanced_sommerfeld_coefficient_mJ_per_K2_per_mol_of_atoms": 1.23, "density_g_per_cm3": 5.34, "volume_Å3_per_atom": 39.46, "magnetic_order": "none", "formation_energy_with_spin_orbit_eV_per_atom": -0.472, "band_gap_with_spin_orbit_eV": 0.0, "states_at_fermi_level_with_spin_orbit_per_eV_per_atom": 0.53, "dimensions_of_bonding": 2, "is_polar": false, "nearest_neighbours_Å": {"Ba–Pt": 3.12, "Sr–Pt": 3.19}, "neighbours": {"Ba": "2 Pt at 3.12 Å (88° apart) and 4 Sr at 4.04 Å", "Sr": "3 Pt (2 at 3.19 and 1 at 3.49 Å), 3 Sr (1 at 3.61 and 2 at 3.79 Å) and 2 Ba at 4.04 Å", "Pt": "2 Ba at 3.12 Å and 6 Sr (4 at 3.19 and 2 at 3.49 Å)"}, "lowest_mixture_of_other_formulas": [{"formula": "Ba2SrPt", "space_group": "Immm", "share_of_atoms": 0.5, "formation_energy_eV_per_atom": -0.539, "structure_is_from": "our own calculations"}, {"formula": "Sr7Pt3", "space_group": "Pnma", "share_of_atoms": 0.341, "formation_energy_eV_per_atom": -0.628, "structure_is_from": "the Materials Project"}, {"formula": "Sr6Pt", "space_group": "Pnma", "share_of_atoms": 0.159, "formation_energy_eV_per_atom": -0.323, "structure_is_from": "Alexandria"}], "energy_above_that_mixture_meV_per_atom": 35}, "notes_on_the_results": {"notes": ["The strongest bonds, judged by their lengths, form layers, and the shortest contact between those is Ba–Sr at 4.45 Å.", "Another structure of this formula, one from Alexandria in space group Cc, lies 14 meV per atom below the crystal. That structure has a formation energy of −0.514 eV per atom and 44.1 Å³ per atom, and is listed with 8 atoms in its primitive cell. On its own mesh of k-points, that structure's gap is zero in r²SCAN+rVV10.", "No moments survive from a start with parallel spins.", "The Ba–Sr contact of 4.45 Å isn't counted as a bond, but is at most 5% longer than the mean of the bonds in the metals Ba and Sr, so the crystal's bonding may well be three-dimensional after all."]}, "run_times": {"relaxation_and_ground_state": ["The learned potential PET-MAD, first guess at the structure, which DFT may not use (8 atoms): 13 s on 4 vCPUs (AMD EPYC).", "Our DFT code, r²SCAN+rVV10 single point, 3 runs (8 atoms): from 21 s (120 k-points, light settings) to 2.2 min (48 k-points, spin-polarised) on 4 vCPUs (Intel Xeon), summing to 3.1 min.", "Our DFT code, r²SCAN+rVV10 relaxation, 2 runs (8 atoms): 10 s (144 k-points, 6 steps) and 11 s (288 k-points, 4 steps) on 16 vCPUs (AMD EPYC).", "Our DFT code, r²SCAN+rVV10 single point with band energies (8 atoms, 144 k-points, bands at 166 k-points): 11 s on 16 vCPUs (Intel Xeon).", "Our DFT code, r²SCAN+rVV10 single point with density of states (8 atoms, 81 k-points, 648-point k-mesh for the density of states): 7 s on 16 vCPUs (AMD EPYC).", "Our DFT code, r²SCAN+rVV10+SOC single point with density of states (8 atoms, 81 k-points, 648-point k-mesh for the density of states): 21 s on 16 vCPUs (AMD EPYC).", "Together these used 29 vCPU-minutes."]}}